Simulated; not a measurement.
{"formula": "VSi2", "space_group": "P6_422", "property": "surface energy and work function", "of": {"face": "(1 0 -1 0)", "termination": "half a plane of V, with 2 Si at 0.64 Å beneath it as cut"}, "method": {"name": "r²SCAN on a slab", "program": "dft", "known_error": "In our r²SCAN tests on four faces of Fe and Ni, work functions were 0.25 to 1.0 eV too low, and Fe's mean surface energy matched measurement; other magnets' are untested."}, "notes": ["The slab was started in the crystal's magnetic order, and no other was tried at the face.", "The surface stress is rough: in our test on one face of a metal, it went from 0.8 to 1.9 N/m with the mesh and the thickness.", "The cut leaves half of one plane on each side, and a face that ends in a whole plane can have very different values. The measurements needn't be of this ending.", "The cut breaks 31.4 V–Si (2.49 to 2.65 Å), 24.4 Si–Si (2.46 to 2.65 Å) and 7.0 V–V (3.09 Å) bonds per nm², for the two new faces together.", "The slab is bare and stoichiometric. A learned potential (PET-OMat) chose its cut and starting positions, from which r²SCAN relaxed it. A reconstruction may have been missed, and no other thickness was tried."], "caution": "The crystal's structure or ground state is in some doubt; see the notes after the results.", "values": {"surface_energy_J_per_m2": 2.34, "work_function_eV": 3.96, "tensile_surface_stress_averaged_over_directions_N_per_m": 1.3, "outer_atoms_move_out_from_slab_middle_A": {"V": -0.17}}, "measured": ["The measured work function is 4.63 eV, on a bulk sample (quoted by Drummond, 1999).", "A measured value depends on the face, and on how clean and flat the surface was.", "Measured on VSi2 (P6222): work function 3.2 eV (298 K)."], "structure": {"cell": {"a": 4.53, "c": 6.325}, "sites": [["V", "3c", 0.5, 0, 0], ["Si", "6i", 0.1626, 0.3252, 0]], "relaxed_in": "r²SCAN", "starting_structure": "a measured one from the Crystallography Open Database", "slab": {"atoms": 54, "thickness_A": 11.8, "surface_cell": {"a": 4.53, "b": 12.65, "gamma": 90.0}}}, "ground_state": {"method": "r²SCAN", "program": "dft", "energy_above_hull_meV_per_atom": 0, "magnetic_order": "ferromagnetic", "kind_of_order_is_decided_in_this_method": false}, "notes_on_the_results": {"notes": ["Another cut of this face gives 2.36 J/m², as the mean of its two sides.", "The remaining notes are on the crystal's structure and ground state.", "The magnetic order is undecided, since the lowest states are too close to rank with confidence. DFT often gives a metal weak moments that the real one lacks, so this one's may not be real."]}, "run_times": {"this_property": ["The learned potential PET-OMat, first guess at the structure, which DFT may not use (9 atoms): 7 s on 4 vCPUs (Intel Xeon).", "The learned potential PET-OMat, screening and relaxations of candidate slabs, 4 runs (at most 96 atoms): from 24 s (1 face) to 88 s (14 faces) on 16 vCPUs, summing to 3.0 min.", "r²SCAN relaxation in a fixed cell, 6 runs (spin-polarised, cell with vacuum): from 67 s (18 atoms, 64 k-points, 4 steps) to 24 min (36 atoms, 64 k-points, 5 steps) on 16 vCPUs, summing to 68 min.", "r²SCAN single point, 13 runs: from 34 s (9 atoms, 1,584 k-points, spin-polarised) to 10 min (54 atoms, 60 k-points, spin-polarised, cell with vacuum) on 16 vCPUs (AMD EPYC), summing to 49 min.", "r²SCAN single point (9 atoms, 1,680 k-points): 2.8 min on 4 vCPUs (Intel Xeon).", "Together these used 32 vCPU-hours.", "These runs were for 5 cuts of its faces together."]}}